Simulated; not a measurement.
{"material": "amorphous B₀.₉Ti₀.₁O₁.₅₅ on InGaAs₂", "family": "amorphous insulators on silicon, germanium and other cubic channels", "design": {"channel": "InGaAs2", "host": "B", "guest": "Ti", "share": 0.1, "nitrogen": 0}, "what": "one cell of amorphous B₀.₉Ti₀.₁O₁.₅₅", "formula": "Ti5B46O79", "method": "Quenched from the melt with the learned potential PET-MAD, which also gave the vibrations, and relaxed with its cell in r²SCAN (our DFT code). The gap with vibrations is from one snapshot, so its difference from the gap at rest is noisy. A gap is at Γ. It passes over one filled level for every 20 anions, and up to as many empty ones that are spread over fewer than ten atoms. The optical permittivity is from r²SCAN in VASP.", "check_against_measurements": {"summary": "This method failed its check, against internal photoemission from one group on 12 channels and photoemission from seven groups on silicon. Between channels, a change in the insulator's conduction edge over the channel's valence edge was 0.68 eV off (root mean square), where 0.5 was allowed and predicting no change gives 0.70. A change of insulator was 0.69 eV off for electrons, against 0.64, and 0.87 for holes, against 0.92. Without silica, both were about twice as far off as predicting no change. Against internal photoemission, the conduction edges of insulators other than silica lay 0.5 eV too low on silicon, on average, and 0.5 eV too high on germanium. Barriers for holes were 0.7 eV too high on average, and Al₂O₃'s and HfO₂'s on silicon 0.9 to 2.3 eV too high. Nine of the alloy channels weren't compared, SiGe among them. The channel's gap, which the barrier for electrons subtracts, is unchecked, as are the density, the permittivity and the bonds.", "properties": {}}, "caveats": ["By our own rule, a cell is partly crystallised if its cations' strongest Bragg peak is over half a perfect crystal's. Glassy ones have 0.15 to 0.4 of it, and some lie between.", "The hybrid's gaps of these glasses can miss those of real films by about 2 eV either way. Silica's is 9.9 eV against a measured 8.9 (Afanas'ev and Stesmans, 2000)."], "quench_ps": 13.8, "partly_crystallised": false, "density_g_cm3": 1.645, "optical_permittivity_zz": 2.115, "gap_ev": {"r2scan": 4.703, "hse06": 6.081, "dielectric_dependent_pbe0": 9.354, "dielectric_dependent_pbe0_with_vibrations": 8.948}, "cations": {"B": {"anions_around": 2.978, "median_bond_angstrom": 1.367}, "Ti": {"anions_around": 4.4, "median_bond_angstrom": 1.821}}, "largest_force_left_ev_angstrom": 0.035, "structure_from_learned_potential": {"lattice_angstrom": [[12.313, 0.0, 0.0], [0.0, 12.313, 0.0], [0.0, 0.0, 12.313]], "sites_fractional": [["O", 0.8131, 0.6059, 0.1979], ["O", 0.2568, 0.2441, 0.9854], ["O", 0.6152, 0.8379, 0.9846], ["O", 0.8473, 0.8745, 0.7506], ["B", 0.9675, 0.8349, 0.0164], ["O", 0.1663, 0.0535, 0.2696], ["O", 0.0281, 0.1475, 0.9619], ["O", 0.128, 0.4992, 0.8965], ["O", 0.6501, 0.8676, 0.1738], ["B", 0.9848, 0.8946, 0.1985], ["O", 0.6575, 0.7217, 0.4815], ["B", 0.5202, 0.5874, 0.2547], ["Ti", 0.8517, 0.381, 0.8708], ["B", 0.5129, 0.8681, 0.9548], ["B", 0.8722, 0.907, 0.8556], ["B", 0.3487, 0.4777, 0.713], ["O", 0.409, 0.5722, 0.7185], ["O", 0.3954, 0.1112, 0.9948], ["B", 0.6207, 0.3846, 0.8872], ["B", 0.0865, 0.8714, 0.4844], ["O", 0.3421, 0.0149, 0.5513], ["O", 0.1697, 0.041, 0.6591], ["O", 0.6455, 0.0574, 0.2079], ["O", 0.1551, 0.9942, 0.8496], ["B", 0.5425, 0.1858, 0.5291], ["B", 0.2973, 0.1454, 0.0258], ["O", 0.4758, 0.5467, 0.3493], ["O", 0.5721, 0.261, 0.4535], ["O", 0.0105, 0.79, 0.2296], ["O", 0.457, 0.1605, 0.7997], ["O", 0.2935, 0.3207, 0.3239], ["B", 0.7101, 0.014, 0.8721], ["O", 0.9886, 0.7306, 0.0477], ["O", 0.6033, 0.2361, 0.2631], ["Ti", 0.3381, 0.7369, 0.7491], ["B", 0.1588, 0.1014, 0.1694], ["O", 0.8008, 0.5062, 0.4477], ["B", 0.1284, 0.0566, 0.7626], ["O", 0.6189, 0.4991, 0.4739], ["O", 0.0656, 0.42, 0.0649], ["B", 0.2129, 0.8995, 0.8563], ["B", 0.7095, 0.4509, 0.4216], ["O", 0.4269, 0.8615, 0.0242], ["O", 0.244, 0.648, 0.3197], ["O", 0.2748, 0.4877, 0.2298], ["O", 0.3131, 0.6902, 0.8889], ["B", 0.0002, 0.1797, 0.859], ["O", 0.5164, 0.9712, 0.6689], ["B", 0.9683, 0.7336, 0.5502], ["O", 0.6136, 0.4638, 0.807], ["O", 0.002, 0.6018, 0.1895], ["O", 0.5646, 0.8901, 0.5003], ["B", 0.4175, 0.8847, 0.1346], ["O", 0.331, 0.3265, 0.1382], ["B", 0.3005, 0.3784, 0.2293], ["O", 0.2786, 0.4534, 0.7929], ["O", 0.4536, 0.6303, 0.1786], ["B", 0.3102, 0.316, 0.6044], ["O", 0.3565, 0.4163, 0.6226], ["O", 0.7981, 0.443, 0.7492], ["B", 0.6396, 0.8169, 0.5324], ["B", 0.2338, 0.4648, 0.8924], ["O", 0.6881, 0.5793, 0.6716], ["O", 0.9502, 0.8527, 0.908], ["O", 0.2407, 0.0829, 0.0982], ["O", 0.2339, 0.6864, 0.6594], ["O", 0.6826, 0.6961, 0.0935], ["B", 0.2497, 0.738, 0.9664], ["B", 0.5389, 0.9823, 0.5582], ["O", 0.9917, 0.9751, 0.2722], ["O", 0.9019, 0.437, 0.1737], ["B", 0.7455, 0.8833, 0.711], ["B", 0.458, 0.6316, 0.6343], ["O", 0.5579, 0.0777, 0.5076], ["O", 0.9839, 0.8278, 0.4916], ["O", 0.7099, 0.8433, 0.6189], ["B", 0.5927, 0.9646, 0.1867], ["Ti", 0.7467, 0.6144, 0.539], ["O", 0.2324, 0.477, 0.4198], ["B", 0.9055, 0.5467, 0.1881], ["B", 0.6478, 0.8, 0.087], ["B", 0.6047, 0.1605, 0.1827], ["O", 0.111, 0.9615, 0.4259], ["O", 0.2569, 0.3026, 0.5085], ["O", 0.482, 0.9621, 0.1802], ["O", 0.671, 0.9417, 0.7812], ["Ti", 0.3132, 0.6836, 0.1896], ["O", 0.346, 0.8273, 0.1956], ["O", 0.1967, 0.8355, 0.9466], ["O", 0.2876, 0.4355, 0.9849], ["B", 0.0132, 0.1961, 0.0599], ["B", 0.7074, 0.6275, 0.1781], ["O", 0.0532, 0.6835, 0.6016], ["B", 0.9689, 0.3789, 0.1087], ["B", 0.0476, 0.4698, 0.9661], ["O", 0.4662, 0.5945, 0.5322], ["O", 0.4927, 0.9004, 0.8487], ["O", 0.7048, 0.3609, 0.3609], ["B", 0.5206, 0.546, 0.4511], ["O", 0.9412, 0.4811, 0.9345], ["B", 0.2604, 0.3681, 0.419], ["O", 0.0498, 0.1333, 0.7708], ["O", 0.0711, 0.1665, 0.1489], ["O", 0.5715, 0.1861, 0.0831], ["O", 0.2806, 0.8704, 0.7738], ["O", 0.1701, 0.8249, 0.5421], ["O", 0.9576, 0.9161, 0.0919], ["O", 0.8133, 0.9899, 0.9024], ["O", 0.9255, 0.258, 0.8383], ["B", 0.6995, 0.4958, 0.7432], ["B", 0.0017, 0.7075, 0.1561], ["B", 0.551, 0.9384, 0.764], ["O", 0.6311, 0.5824, 0.2444], ["B", 0.2593, 0.0253, 0.6049], ["O", 0.7208, 0.3654, 0.9352], ["O", 0.6421, 0.0868, 0.9046], ["O", 0.2354, 0.6874, 0.0647], ["O", 0.9372, 0.2776, 0.0758], ["O", 0.5327, 0.3256, 0.9141], ["O", 0.4676, 0.7374, 0.6657], ["O", 0.3236, 0.2338, 0.6777], ["O", 0.8695, 0.6878, 0.5588], ["B", 0.4296, 0.2027, 0.7045], ["B", 0.2911, 0.3376, 0.0342], ["O", 0.5061, 0.2242, 0.6249], ["Ti", 0.5189, 0.1782, 0.9408], ["B", 0.1533, 0.7311, 0.5999], ["B", 0.2483, 0.5383, 0.328], ["B", 0.6264, 0.2806, 0.3592], ["B", 0.0882, 0.9983, 0.3246]]}, "structure_after_r2scan": {"lattice_angstrom": [[13.547, 0.138, 0.642], [0.138, 12.397, 0.395], [0.642, 0.395, 12.072]], "sites_fractional": [["O", 0.7608, 0.5588, 0.1343], ["O", 0.3124, 0.2842, 0.9901], ["O", 0.5757, 0.8341, 0.9659], ["O", 0.84, 0.8633, 0.7494], ["B", 0.9416, 0.8417, 0.0148], ["O", 0.2058, 0.0487, 0.259], ["O", 0.0726, 0.1832, 0.9815], ["O", 0.1205, 0.5334, 0.9199], ["O", 0.6219, 0.8426, 0.152], ["B", 0.0284, 0.8638, 0.1724], ["O", 0.7006, 0.7301, 0.4637], ["B", 0.5124, 0.6218, 0.2665], ["Ti", 0.8837, 0.4081, 0.8704], ["B", 0.4855, 0.8796, 0.9463], ["B", 0.8472, 0.8995, 0.8529], ["B", 0.3241, 0.4719, 0.7392], ["O", 0.3688, 0.5713, 0.7284], ["O", 0.4413, 0.1541, 0.9819], ["B", 0.6766, 0.377, 0.8677], ["B", 0.104, 0.8478, 0.4688], ["O", 0.3142, 0.0295, 0.5578], ["O", 0.1467, 0.043, 0.668], ["O", 0.6439, 0.0151, 0.215], ["O", 0.1468, 0.9986, 0.8655], ["B", 0.5288, 0.1704, 0.5191], ["B", 0.3484, 0.1838, 0.0231], ["O", 0.4777, 0.6051, 0.3772], ["O", 0.5668, 0.2567, 0.4532], ["O", 0.0058, 0.7593, 0.2107], ["O", 0.4057, 0.071, 0.7593], ["O", 0.271, 0.3376, 0.3571], ["B", 0.6984, 0.0038, 0.8405], ["O", 0.9094, 0.742, 0.0588], ["O", 0.6495, 0.1833, 0.2918], ["Ti", 0.2901, 0.7306, 0.7475], ["B", 0.2109, 0.1174, 0.1666], ["O", 0.7675, 0.5132, 0.3836], ["B", 0.1186, 0.0628, 0.7789], ["O", 0.6004, 0.4867, 0.4508], ["O", 0.0425, 0.436, 0.078], ["B", 0.2012, 0.9041, 0.8684], ["B", 0.6834, 0.453, 0.3882], ["O", 0.4103, 0.8847, 0.0311], ["O", 0.2501, 0.6674, 0.3515], ["O", 0.2831, 0.5101, 0.2619], ["O", 0.2922, 0.6931, 0.8984], ["B", 0.0285, 0.2058, 0.8859], ["O", 0.5034, 0.9431, 0.6515], ["B", 0.9908, 0.7035, 0.5051], ["O", 0.674, 0.4407, 0.7706], ["O", 0.915, 0.6009, 0.2005], ["O", 0.6078, 0.8881, 0.4995], ["B", 0.412, 0.9043, 0.1413], ["O", 0.3163, 0.3485, 0.1657], ["B", 0.2895, 0.3994, 0.2598], ["O", 0.2585, 0.4497, 0.8281], ["O", 0.4482, 0.6621, 0.194], ["B", 0.2954, 0.3108, 0.638], ["O", 0.3435, 0.4025, 0.6584], ["O", 0.8502, 0.4579, 0.7352], ["B", 0.6819, 0.8194, 0.5238], ["B", 0.212, 0.4848, 0.9243], ["O", 0.7425, 0.5525, 0.6195], ["O", 0.9268, 0.8718, 0.9075], ["O", 0.296, 0.1129, 0.0959], ["O", 0.182, 0.6746, 0.6955], ["O", 0.6534, 0.686, 0.0549], ["B", 0.2505, 0.7486, 0.9856], ["B", 0.556, 0.9692, 0.5531], ["O", 0.0851, 0.9274, 0.2244], ["O", 0.8765, 0.4206, 0.167], ["B", 0.757, 0.8889, 0.6951], ["B", 0.4239, 0.6283, 0.6388], ["O", 0.5651, 0.0694, 0.5002], ["O", 0.0189, 0.7991, 0.4474], ["O", 0.7451, 0.8343, 0.6045], ["B", 0.5832, 0.9421, 0.1799], ["Ti", 0.7827, 0.6139, 0.4847], ["O", 0.2357, 0.4946, 0.4588], ["B", 0.8496, 0.528, 0.1685], ["B", 0.6141, 0.7876, 0.0593], ["B", 0.6331, 0.1257, 0.2056], ["O", 0.1427, 0.9339, 0.406], ["O", 0.2404, 0.3148, 0.5497], ["O", 0.485, 0.966, 0.175], ["O", 0.6913, 0.9667, 0.7362], ["Ti", 0.3191, 0.7133, 0.2152], ["O", 0.3428, 0.8559, 0.2174], ["O", 0.1995, 0.8454, 0.9687], ["O", 0.2491, 0.4603, 0.024], ["B", 0.0612, 0.2139, 0.0884], ["B", 0.6748, 0.6156, 0.1416], ["O", 0.046, 0.6595, 0.587], ["B", 0.9641, 0.3752, 0.1293], ["B", 0.0364, 0.4959, 0.98], ["O", 0.4895, 0.5761, 0.5707], ["O", 0.4686, 0.9099, 0.8412], ["O", 0.6874, 0.3572, 0.3383], ["B", 0.5246, 0.5579, 0.4643], ["O", 0.9465, 0.5104, 0.9376], ["B", 0.2484, 0.3836, 0.4569], ["O", 0.0549, 0.1478, 0.7945], ["O", 0.1341, 0.1895, 0.1551], ["O", 0.6095, 0.1745, 0.1065], ["O", 0.2533, 0.8697, 0.7742], ["O", 0.1527, 0.8111, 0.5584], ["O", 0.992, 0.9063, 0.0759], ["O", 0.7746, 0.9664, 0.9005], ["O", 0.962, 0.2886, 0.8744], ["B", 0.756, 0.4841, 0.7087], ["B", 0.9421, 0.7006, 0.1575], ["B", 0.4599, 0.9774, 0.7489], ["O", 0.6093, 0.5953, 0.2345], ["B", 0.2328, 0.0309, 0.611], ["O", 0.7583, 0.3759, 0.9269], ["O", 0.6327, 0.0779, 0.8825], ["O", 0.2552, 0.7068, 0.0927], ["O", 0.9771, 0.2663, 0.1333], ["O", 0.598, 0.313, 0.9029], ["O", 0.4006, 0.7347, 0.6412], ["O", 0.3046, 0.2161, 0.7019], ["O", 0.9096, 0.6526, 0.4794], ["B", 0.39, 0.1547, 0.6836], ["B", 0.2928, 0.3663, 0.0582], ["O", 0.4582, 0.1954, 0.6016], ["Ti", 0.5717, 0.18, 0.9684], ["B", 0.1264, 0.7138, 0.6142], ["B", 0.2543, 0.5583, 0.3618], ["B", 0.6334, 0.2653, 0.3604], ["B", 0.1427, 0.9684, 0.2968]]}, "run_times": ["r²SCAN and HSE06 on the channel's crystal in our DFT code (8 atoms): 279 s on 16 vCPUs (AMD EPYC).", "melt, quench and vibrations of the glass with PET-MAD, 6 runs (130 atoms): 2,050 to 2,421 s each on 4 vCPUs (Intel Xeon).", "r²SCAN relaxation of the glass in our DFT code, 6 runs (130 atoms): 234 to 874 s each on 16 vCPUs (AMD EPYC).", "levels of the glass in our DFT code, once with HSE06 and twice with dielectric-dependent PBE0, 6 runs (130 atoms): 256 to 439 s each on 16 vCPUs (AMD EPYC).", "melt and quench of the insulator on the channel with PET-MAD, 10 runs (276 atoms): 1,134 to 2,236 s each on 16 vCPUs (AMD EPYC).", "r²SCAN relaxation of the stack in our DFT code, 10 runs (276 atoms): 348 to 703 s each on 16 vCPUs (AMD EPYC, Intel Xeon)."]}